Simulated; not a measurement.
{"formula": "C13H12O2", "space_group": "P-1", "property": "relaxed structure and formation energy", "method": {"name": "r²SCAN+rVV10", "program": "dft", "known_error": "On molecular and organic crystals with hydrogen in our tests, none with a Hubbard U, it put 14 formation energies 0.1 eV per atom below their measured enthalpies, and made volumes 5% too small, on average. Its competing phases and elements may have used any of our builds. Put on one zero, their energies agreed within 0.13 meV per atom in nine of ten, but about one magnetic run in fifty ended in another state."}, "notes": ["The hull is built from a list of measured and predicted phases of these elements, in the same method. Most of those were relaxed by a learned potential and then loosely by DFT, which in a few left the potential's cell as it was.", "The formation energy leaves out zero-point energy, which matters with so much hydrogen.", "The cohesive energy is relative to free atoms, and not to free molecules.", "An organic compound can lie far above the hull and still keep, since its bonds change only over high barriers.", "The groups are judged by their atoms' distances, and leave out bonds to metals.", "A label such as C1 counts that element's sites, in the structure's order.", "The formation energy is relative to graphite, H₂ molecules and O₂ molecules.", "Our list of phases has no other structure of this formula, so none was compared."], "caution": "Some of these results are doubtful; see the notes after them.", "structure": {"cell": {"a": 7.622, "b": 7.935, "c": 8.75, "alpha": 73.18, "beta": 72.38, "gamma": 82.09}, "sites": [["C", "2i", 0.0059, 0.2005, 0.1257], ["C", "2i", 0.0365, 0.3369, 0.8356], ["C", "2i", 0.0487, 0.1573, 0.2766], ["C", "2i", 0.1196, 0.3017, 0.98], ["C", "2i", 0.1328, 0.7711, 0.0876], ["C", "2i", 0.1493, 0.8539, 0.9123], ["C", "2i", 0.212, 0.2136, 0.2793], ["C", "2i", 0.2538, 0.7978, 0.1629], ["C", "2i", 0.2573, 0.719, 0.3305], ["C", "2i", 0.2851, 0.3537, 0.9819], ["C", "2i", 0.3303, 0.3082, 0.1323], ["C", "2i", 0.3859, 0.7622, 0.3883], ["C", "2i", 0.4069, 0.6882, 0.5575], ["H", "2i", 0.0031, 0.5224, 0.2024], ["H", "2i", 0.0438, 0.9195, 0.6121], ["H", "2i", 0.1566, 0.6233, 0.4106], ["H", "2i", 0.1993, 0.1732, 0.7213], ["H", "2i", 0.2493, 0.1833, 0.3949], ["H", "2i", 0.3078, 0.5884, 0.6318], ["H", "2i", 0.3603, 0.8896, 0.0864], ["H", "2i", 0.3789, 0.4257, 0.8687], ["H", "2i", 0.3902, 0.7933, 0.6199], ["H", "2i", 0.4602, 0.3462, 0.1355], ["H", "2i", 0.4823, 0.8598, 0.3035], ["H", "2i", 0.4531, 0.3708, 0.4494], ["O", "2i", 0.1589, 0.2979, 0.6902], ["O", "2i", 0.2693, 0.954, 0.8137]], "relaxed_in": "r²SCAN+rVV10", "before_relaxation": {"source": "a measured one from the Crystallography Open Database", "space_group": "P-1", "cell": {"a": 7.875, "b": 8.232, "c": 8.852, "alpha": 73.99, "beta": 73.56, "gamma": 83.98}, "sites": [["C", "2i", 0.0107, 0.2023, 0.1204], ["C", "2i", 0.0327, 0.3328, 0.8368], ["C", "2i", 0.0564, 0.1618, 0.2674], ["C", "2i", 0.1154, 0.3021, 0.979], ["C", "2i", 0.1314, 0.7737, 0.0888], ["C", "2i", 0.1424, 0.8535, 0.9148], ["C", "2i", 0.2123, 0.2225, 0.2685], ["C", "2i", 0.2517, 0.8002, 0.1594], ["C", "2i", 0.2587, 0.7273, 0.3256], ["C", "2i", 0.275, 0.3594, 0.9801], ["C", "2i", 0.321, 0.3167, 0.126], ["C", "2i", 0.3855, 0.7668, 0.3819], ["C", "2i", 0.4048, 0.6957, 0.55], ["H", "2i", 0.0049, 0.5479, 0.1916], ["H", "2i", 0.016, 0.9042, 0.6381], ["H", "2i", 0.1734, 0.6511, 0.395], ["H", "2i", 0.182, 0.1942, 0.7172], ["H", "2i", 0.2447, 0.2, 0.3656], ["H", "2i", 0.3105, 0.62, 0.6124], ["H", "2i", 0.3409, 0.8741, 0.0938], ["H", "2i", 0.3485, 0.4243, 0.8855], ["H", "2i", 0.4, 0.7859, 0.6006], ["H", "2i", 0.4281, 0.3525, 0.1285], ["H", "2i", 0.468, 0.8447, 0.3103], ["H", "2i", 0.4835, 0.365, 0.4544], ["O", "2i", 0.149, 0.2939, 0.6949], ["O", "2i", 0.2569, 0.9518, 0.8184]]}}, "values": {"formation_energy_eV_per_atom": -0.136, "energy_above_hull_meV_per_atom": 197, "cohesive_energy_eV_per_atom": 5.1, "band_gap_eV": 1.97, "gap_is_direct": true, "least_direct_gap_eV": 1.97, "density_g_per_cm3": 1.38, "volume_Å3_per_atom": 8.93, "magnetic_order": "none", "covalent_groups_of_non_metals_per_formula_unit": {"C13H12O2": 1}, "dimensions_of_bonding": 0, "is_polar": false, "nearest_neighbours_Å": {"H–O": 0.98, "C–H": 1.08, "C–O": 1.24, "C–C": 1.35}, "neighbours": {"C1, C4 and C5": "3 C at 1.35 to 1.52 Å", "C2": "1 H at 1.10 Å, 1 O at 1.42 Å and 2 C at 1.52 Å", "C3, C7, C8, C9, C10, C11 and C12": "1 H at 1.08 to 1.09 Å and 2 C at 1.35 to 1.48 Å (C–C–C 118 to 127°)", "C6": "1 O at 1.24 Å and 2 C at 1.46 and 1.47 Å", "C13": "3 H (1 at 1.09 and 2 at 1.10 Å) and 1 C at 1.48 Å", "H1, H2, H3, H5, H6, H7, H8, H9, H10, H11 and H12": "1 C at 1.08 to 1.10 Å", "H4": "1 O at 0.98 Å, facing 1 O at 1.78 Å (O–H···O 169°)", "O1": "1 H at 0.98 Å and 1 C at 1.42 Å", "O2": "1 C at 1.24 Å"}, "lowest_mixture_of_other_formulas": [{"formula": "C", "share_of_atoms": 0.407}, {"formula": "CH4", "space_group": "I-43m", "share_of_atoms": 0.37, "formation_energy_eV_per_atom": -0.258, "structure_is_from": "the Materials Project"}, {"formula": "H2O", "space_group": "R-3", "share_of_atoms": 0.222, "formation_energy_eV_per_atom": -1.067, "structure_is_from": "the Materials Project"}], "energy_above_that_mixture_meV_per_atom": 197}, "measured": ["Measured at 298 K: a = 7.875 Å, b = 8.232 Å, c = 8.852 Å, α = 73.99°, β = 73.56° and γ = 83.98° (Satpathi et al., Chem. Commun., 2017; COD 7120337). The relaxed volume is 8.8% smaller. In the measured cell, the relaxed fractional coordinates put every atom but H within 0.12 Å of its measured place, and every H within 0.28 Å. A measured place of H is often rough, above all where it was found with X-rays, which hardly see H and put it too near the atom that it is bonded to."], "notes_on_the_results": {"notes": ["DFT reaches this structure both by itself and after a learned potential has taken the relaxation's first steps. No distortion of lower symmetry was looked for, except any that an order of spins or orbitals brings, so the crystal may be unstable against one.", "Its volume ends 9% smaller than in the measured structure from which it began. The calculation leaves out thermal and zero-point expansion.", "The strongest bonds, judged by their lengths, form separate C₁₃H₁₂O₂ groups, and the shortest contact between those is H–O at 1.78 Å. Between atoms other than H it is O–O at 2.74 Å.", "No moments survive from a start with parallel spins.", "The band gap is direct, at the zone-boundary point k = (0, 0.5, 0.5). The conduction bands are as low at a point near k = (0.03, 0.39, −0.36), to within 0.01 eV. Here k is in the reciprocal axes of the conventional cell.", "In our tests on crystals of molecules, so narrow a gap in r²SCAN+rVV10 was typically 25 to 40% narrower than HSE06's, which may itself be too narrow."]}, "run_times": {"relaxation_and_ground_state": ["The learned potential PET-MAD, first guess at the structure, which DFT may not use (54 atoms): 39 s on 4 vCPUs (AMD EPYC).", "r²SCAN+rVV10 single point, 2 runs (54 atoms, 18 k-points, spin-polarised): 16 s each on 16 vCPUs (Intel Xeon).", "r²SCAN+rVV10 relaxation, 4 runs (54 atoms): from 5 s (18 k-points, 2 steps) to 36 s (18 k-points, 15 steps) on 16 vCPUs, summing to 83 s.", "r²SCAN+rVV10 single point with band energies, 4 runs (54 atoms, 18 k-points): from 5 s (bands at 15 k-points) to 26 s (bands at 90 k-points) on 16 vCPUs, summing to 50 s.", "Together these used 47 vCPU-minutes."]}}